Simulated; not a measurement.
{"formula": "CoAl2Se4", "space_group": "R-3m", "property": "band gap", "method": {"name": "HSE06, without phonons or spin–orbit coupling", "program": "dft", "known_error": "In our tests on 44 magnetic insulators of 3d metals, HSE06 missed the measured gap, mostly an edge of absorption, by 0.7 eV on average, and was usually too wide."}, "notes": ["Whether the gap is direct is judged in the zone of the magnetic cell, which is 4 times as large as the crystal's primitive cell and folds its bands.", "HSE06 can open a false gap in a magnetic chalcogenide, pnictide or intermetallic compound of V, Cr, Fe, Co or Ni that is really a metal, or make a real gap far too wide: in one of our tests three times the measured one.", "The remaining notes are on the crystal's structure and ground state.", "r²SCAN+rVV10 can choose the wrong magnetic order, or give one to a crystal that really has none.", "r²SCAN puts the magnetic metals Cr, Fe and Co too low in energy beside many of their compounds, so this crystal's energy above the hull may be too high."], "caution": "The crystal's structure or ground state is in some doubt; see the notes after the results.", "structure": {"cell": {"a": 3.796, "c": 38.435}, "sites": [["Co", "3a", 0, 0, 0], ["Al", "6c", 0, 0, 0.2388], ["Se", "6c", 0, 0, 0.1229], ["Se", "6c", 0, 0, 0.2989]], "relaxed_in": "r²SCAN+rVV10", "starting_structure": "a calculated one from the Alexandria database"}, "values": {"band_gap_eV": 1.99, "gap_type": "direct", "least_direct_gap_eV": 1.99}, "ground_state": {"method": "r²SCAN+rVV10", "program": "dft", "energy_above_hull_meV_per_atom": 42, "band_gap_eV": 0.6, "magnetic_order": "antiferromagnetic", "kind_of_order_is_decided_in_this_method": false}, "notes_on_the_results": {"notes": ["The remaining notes are on the crystal's structure and ground state.", "The magnetic order is undecided, since the states that were compared may fill their orbitals differently.", "In its magnetic order, a distortion strains the crystal by up to 0.5% and shifts atoms by up to 0.02 Å, which is averaged out in the structure that is given."]}, "run_times": {"this_property": ["HSE06 single point with band energies (28 atoms, 12 k-points, bands at 5 k-points, spin-polarised): 81 s on 32 vCPUs (AMD EPYC)."]}}